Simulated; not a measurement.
{"formula": "MnTa2Te4", "space_group": "C2/m", "property": "magnetic moments under pressure", "method": {"name": "r²SCAN, from cells of slightly less and more volume with the shape and atoms relaxed, at 0 K", "program": "dft", "known_error": "In our tests of r²SCAN on three strongly magnetic metals, the net moment's fall with pressure was within 12% of the measured one in two of them, but three times too small in YFe₂, and in 29 crystals whose d ln m/d ln V was 1 or more, another meta-GGA found no magnetic order in half, and typically differed by a factor of two in the rest."}, "notes": ["The values leave out spin–orbit coupling.", "The remaining notes are on the crystal's structure and ground state.", "r²SCAN can give a metal moments that are too large, or that the real one lacks, and can choose the wrong order."], "structure": {"cell": {"a": 15.275, "b": 3.752, "c": 6.735, "beta": 115.69}, "sites": [["Mn", "2a", 0, 0, 0], ["Ta", "4i", 0.2541, 0, 0.3281], ["Te", "4i", 0.1031, 0, 0.4528], ["Te", "4i", 0.3552, 0, 0.02]], "relaxed_in": "r²SCAN", "starting_structure": "a calculated one from the Alexandria database"}, "values": {"log_moment_slope_with_log_volume": 0.22, "hydrostatic_bulk_modulus_GPa": 62.0}, "ground_state": {"method": "r²SCAN", "program": "dft", "energy_above_hull_meV_per_atom": 52, "magnetic_order": "antiferromagnetic"}, "notes_on_the_results": {"notes": ["With 2% less and more volume (steps of 0.02 in ln V), and the shape and atoms relaxed, in the same magnetic order, the pressure changes by +1.30 and −1.18 GPa, which is a bulk modulus of 62.0 GPa. Each 1% of volume changes a by 0.45%, b by 0.31% and c by 0.24%, and the angles too.", "The integral of the spin density's size, which is 0.71 μB per atom, changes by −0.53% when squeezed and by +0.33% when stretched, so d ln m/d ln V is 0.22."]}, "run_times": {"this_property": ["r²SCAN relaxation in a fixed cell, 9 runs (14 atoms, 300 k-points, spin-polarised): from 68 s (3 steps) to 2.5 min (5 steps) on 16 vCPUs (Intel Xeon), summing to 15 min."]}}